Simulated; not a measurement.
{"formula": "Rb3AcTh2Te6", "space_group": "C2/m", "property": "electric field gradients and quadrupole couplings", "method": {"name": "r²SCAN+rVV10", "program": "dft", "known_error": "In our tests on 74 crystals, 83 quadrupole couplings of various elements lay typically 10% from the measured ones, and within 25% four times in five, though small ones can be far off."}, "notes": ["The gradients are for atoms at rest. Vzz is the tensor's principal value of largest size. A coupling is the size of eQVzz/h, for the isotope's tabulated quadrupole moment Q (Stone, IAEA, INDC(NDS)-0833, 2021). A site's number counts its element's sites in the structure's order.", "Spin–orbit coupling is left out, which can move the gradients at and beside Th and Te. In our tests it moved some heavy elements' by next to nothing, and Bi's in Bi₂Se₃ by over half.", "We haven't compared a gradient at Ac and Th with measurement, so the known error doesn't cover it."], "caution": "Some of these results are doubtful; see the notes after them.", "values": {"sites": {"Rb1": {"Vzz_1e21_V_per_m2": -3.13, "asymmetry": 0.01, "Vzz_axis": "along c", "isotope": "87Rb", "quadrupole_coupling_size_MHz": 10.1, "highest_NQR_line_MHz": 5.06}, "Rb2": {"Vzz_1e21_V_per_m2": -2.89, "asymmetry": 0.09, "Vzz_axis": "at 44° to its shortest bond (to Te)", "isotope": "87Rb", "quadrupole_coupling_size_MHz": 9.32, "highest_NQR_line_MHz": 4.66}, "Ac": {"Vzz_1e21_V_per_m2": 4.51, "asymmetry": 0.1}, "Th": {"Vzz_1e21_V_per_m2": -2.24, "asymmetry": 0.02, "isotope": "229Th", "quadrupole_coupling_size_MHz": 168, "highest_NQR_line_MHz": 50.5}, "Te1": {"Vzz_1e21_V_per_m2": -1.37, "asymmetry": 0.24}, "Te2": {"Vzz_1e21_V_per_m2": -1.14, "asymmetry": 0.59}}}, "structure": {"cell": {"a": 7.96, "b": 13.794, "c": 8.981, "beta": 107.22}, "sites": [["Rb", "2a", 0, 0, 0], ["Rb", "4g", 0, 0.3386, 0], ["Ac", "2d", 0, 0.5, 0.5], ["Th", "4h", 0, 0.1676, 0.5], ["Te", "4i", 0.2225, 0, 0.7132], ["Te", "8j", 0.2465, 0.3261, 0.7161]], "relaxed_in": "r²SCAN+rVV10", "starting_structure": "a calculated one from the Alexandria database"}, "ground_state": {"method": "r²SCAN+rVV10", "program": "dft", "energy_above_hull_meV_per_atom": 44, "magnetic_order": "none"}, "notes_on_the_results": {"notes": ["At Ac, Th, Te1 and Te2, a coarser mesh of k-points may change the gradient by up to a quarter, or by 0.04 × 10²¹ V/m² where it is small."]}, "run_times": {"this_property": ["r²SCAN+rVV10 single point with electric field gradients, 2 runs (12 atoms): 41 s (200 k-points) and 51 s (448 k-points) on 16 vCPUs (Intel Xeon)."]}}